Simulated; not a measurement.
{"guest": "Ga", "face": "δ-Ni₂Si(100)", "about": "Ga in place of Si, from the face inwards. That bears on whether it gathers at the face of a growing film of Ni2Si, or is buried in it. The face was cut from the crystal with a = 5.02, b = 3.71, c = 7.04 Å, with Ni outermost.", "method": "Plane-wave PAW DFT in VASP 6.6.1, with its usual datasets at 450 eV. rev-vdW-DF2 made the structures, from the proposals of the learned potential PET-MAD. RPBE, BEEF-vdW and r²SCAN+rVV10 are single points on those, with all lengths scaled to each one's own lattice. The face is an ideal one, in a small cell with no other defect, and energies are electronic unless they say otherwise. The slab is Ni40Si20, 11.9 Å thick with its lowest 24 atoms held, in a cell of 0.52 nm² by 25.6 Å. Its k-mesh is 3×3 for structures and 4×5 shifted for energies, which are extrapolated from a Gaussian smearing of 0.2 eV, and have a dipole correction. The slab's runs have no spin, and each state was tested for a magnet from one start in rev-vdW-DF2. As the clean slab relaxed, an atom moved by 0.44 Å from the ideal cut. Against rev-vdW-DF2's, lengths are +1.2% in RPBE, +0.7% in BEEF-vdW, -0.9% in r²SCAN+rVV10. The guest is counted from GaH3 less 3/2 H2, in the gas, and the atom that it replaces from solid Si, which needn't be in equilibrium with this compound.", "search": "One Si atom was replaced in each of 3 of its planes. At each site, PET-MAD relaxed 32 starts up to 1.5 Å off the site, and DFT the lowest one or two that stayed within 2.4 Å of it and left the other atoms on theirs. Any structure in which whole planes of the film had slid was set aside, even if lower, since these values are for the unfaulted film. The guest may be lower between the atoms, on top of the face, or where a neighbour has filled the site, none of which is sought here, and nor is any barrier.", "known_errors": ["Our check against measurements, mostly quoted ones, had only lone atoms in pure metals, with no halogen and only two on a lattice site. It added the interstitials' zero-point energies. For the deepest H's energy against the enthalpy of solution in the bulk, in 14 cases (H), rev-vdW-DF2 was off by a mean 0.11 eV (24% of their mean size), and by 21% in the changes between them, which met our mark. The first figure is 42% in RPBE, 52% in BEEF-vdW and 23% in r²SCAN+rVV10. For the face's state against the deepest, beside the enthalpy of segregation, in 15 cases (C, S, Si and H), rev-vdW-DF2 was off by a mean 0.29 eV (23% of their mean size), and by 56% in the changes between them, which missed our mark. The first figure is 25% in RPBE, 25% in BEEF-vdW and 30% in r²SCAN+rVV10. Those on a lattice site were off by 0.70 eV (50%) and 0.75 eV (79%), against measurements that we had marked beforehand as weak.", "In random samples, the differences between a case's states and tops moved by a mean 0.01 eV (1% of their mean size) and at most 0.10 eV, in 174 cases, with two more k-points each way in rev-vdW-DF2. Lone atoms' formation energies then moved by a mean 0.01 eV (1% of their mean size) and at most 0.14 eV, in 171 cases. The Bader charges' grid wasn't tested.", "Our DFT code, a second code with its own datasets, differed on the energies between states and tops by a mean 0.02 eV (1% of their mean size) and at most 0.14 eV, in 122 cases, and in r²SCAN+rVV10 by a mean 0.02 eV (1% of their mean size) and at most 0.15 eV, in 122 cases. It didn't repeat the formation energies.", "On lattice sites, a larger slab moved those differences in rev-vdW-DF2 by a mean 0.11 eV (13% of their mean size) and at most 0.53 eV, in 18 cases, and the formation energies by a mean 0.09 eV (5% of their mean size) and at most 0.59 eV, in 20 cases.", "Between the atoms, a larger slab moved those differences in rev-vdW-DF2 by a mean 0.08 eV (4% of their mean size) and at most 0.37 eV, in 9 cases, and the formation energies by a mean 0.05 eV (4% of their mean size) and at most 0.20 eV, in 9 cases.", "With three times the starts, on the same potential, 1 of 119 states and 1 of 15 tops were new or over 0.05 eV lower."], "sites": [{"site_under_the_outermost_atoms_Å": 0.6, "the_guest_lies": "in the site", "formation_energy_eV": {"rev-vdW-DF2": -1.02, "RPBE": -0.69, "BEEF-vdW": -0.95, "r²SCAN+rVV10": -0.98, "range": "0.33 eV, 36% of their mean size", "signs": "agree"}, "energy_over_that_at_3.5_Å_eV": {"rev-vdW-DF2": -0.12, "RPBE": -0.14, "BEEF-vdW": -0.18, "r²SCAN+rVV10": -0.05, "range": "0.13 eV, 106% of their mean size", "signs": "agree"}, "in_rev-vdW-DF2": {"move_off_the_site_Å": 0.26, "height_over_the_clean_face's_outermost_atoms_Å": -0.36, "nearest_neighbours_Å": {"Ni": [2.34, 2.34, 2.38, 2.39, 2.47, 2.7, 2.84, 2.84]}, "bader_charge_e": 0.3, "largest_move_of_a_film_atom_Å": 0.11, "it_and_its_neighbours_Å": "Ga 0.00 0.00 -0.36; Ni 2.00 -1.16 -0.70; Ni 0.17 2.31 -0.70; Ni -2.10 1.05 0.02; Ni -0.32 -2.33 0.02; Ni -2.03 -1.07 -1.27; Ni 2.01 1.06 -1.82; Ni -1.48 1.37 -2.36; Ni 0.29 -2.00 -2.36"}}, {"site_under_the_outermost_atoms_Å": 3.1, "the_guest_lies": "in the site", "formation_energy_eV": {"rev-vdW-DF2": -0.84, "RPBE": -0.49, "BEEF-vdW": -0.72, "r²SCAN+rVV10": -0.86, "range": "0.37 eV, 51% of their mean size", "signs": "agree"}, "energy_over_that_at_3.5_Å_eV": {"rev-vdW-DF2": 0.06, "RPBE": 0.05, "BEEF-vdW": 0.05, "r²SCAN+rVV10": 0.06, "range": "0.01 eV, of values near zero", "signs": "agree"}, "in_rev-vdW-DF2": {"move_off_the_site_Å": 0.02, "height_over_the_clean_face's_outermost_atoms_Å": -3.09, "nearest_neighbours_Å": {"Ni": [2.36, 2.36, 2.36, 2.4, 2.41, 2.41, 2.41, 2.51, 2.63, 2.63]}, "bader_charge_e": 0.36, "largest_move_of_a_film_atom_Å": 0.09, "it_and_its_neighbours_Å": "Ga 0.00 0.00 -3.09; Ni -1.96 1.11 -3.80; Ni 2.08 1.10 -2.98; Ni -0.19 -2.24 -3.80; Ni -2.02 -1.06 -2.35; Ni -0.29 -0.15 -5.48; Ni 1.53 -1.33 -1.78; Ni -0.24 2.01 -1.78; Ni -0.33 -0.18 -0.61; Ni 2.04 -1.04 -4.39; Ni 0.29 2.27 -4.39"}}, {"site_under_the_outermost_atoms_Å": 3.5, "the_guest_lies": "in the site", "formation_energy_eV": {"rev-vdW-DF2": -0.91, "RPBE": -0.54, "BEEF-vdW": -0.77, "r²SCAN+rVV10": -0.93, "range": "0.39 eV, 50% of their mean size", "signs": "agree"}, "in_rev-vdW-DF2": {"move_off_the_site_Å": 0.05, "height_over_the_clean_face's_outermost_atoms_Å": -3.56, "nearest_neighbours_Å": {"Ni": [2.35, 2.35, 2.38, 2.38, 2.41, 2.41, 2.45, 2.57, 2.57, 2.74]}, "bader_charge_e": 0.37, "largest_move_of_a_film_atom_Å": 0.08, "it_and_its_neighbours_Å": "Ga 0.00 0.00 -3.56; Ni 2.07 1.09 -3.74; Ni -0.40 -0.21 -1.26; Ni -0.26 -2.28 -2.94; Ni -2.03 1.07 -2.94; Ni -0.33 2.00 -4.86; Ni 1.47 -1.40 -4.86; Ni -2.04 -1.08 -4.39; Ni 1.98 -1.10 -2.35; Ni 0.21 2.26 -2.35; Ni -0.32 -0.17 -6.28"}}], "doubts": ["Some of these results are doubtful; see the notes after them."], "notes_on_the_results": {"doubts": ["The clean slab may be a magnet, as its test with spin gave no usable energy."]}, "run_times": ["rev-vdW-DF2 single points on a crystal at several volumes in VASP, 2 runs (2 to 12 atoms): 395 to 1,033 s each on 16 vCPUs (AMD EPYC).", "RPBE single points on a crystal at several volumes in VASP, 2 runs (2 to 12 atoms): 23 to 621 s each on 16 vCPUs (AMD EPYC).", "BEEF-vdW single points on a crystal at several volumes in VASP, 2 runs (2 to 12 atoms): 395 to 1,097 s each on 16 vCPUs (AMD EPYC).", "r²SCAN+rVV10 single points on a crystal at several volumes in VASP, 2 runs (2 to 12 atoms): 367 to 1,146 s each on 16 vCPUs (AMD EPYC).", "a search with the learned potential PET-MAD, 4 runs (60 atoms): 59 to 74 s each on 16 vCPUs (AMD EPYC).", "rev-vdW-DF2 relaxation of a slab in VASP, with the learned potential PET-MAD choosing the steps, 5 runs (60 atoms): 442 to 1,276 s each on 16 vCPUs (AMD EPYC, Intel Xeon).", "rev-vdW-DF2 single point on a slab in VASP, with Bader's charges by critic2, 4 runs (60 atoms): 460 to 751 s each on 16 vCPUs (AMD EPYC, Intel Xeon).", "RPBE, BEEF-vdW and r²SCAN+rVV10 single points on a slab in VASP, 4 runs (60 atoms): 3,135 to 5,475 s each on 16 vCPUs (AMD EPYC, Intel Xeon).", "rev-vdW-DF2 test for spin in VASP, 4 runs (60 atoms): 5,848 to 9,388 s each on 16 vCPUs (AMD EPYC).", "rev-vdW-DF2 relaxation of a molecule, and its single points in four functionals, in VASP, 2 runs (2 to 4 atoms): 132 to 321 s each on 16 vCPUs (AMD EPYC)."]}